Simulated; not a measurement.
{"formula": "YbOCl", "space_group": "R-3m", "property": "refractive index and optical absorption", "method": {"name": "r²SCAN+rVV10 by independent particles, moved to HSE06's gap, without excitons, local fields, phonons or spin–orbit coupling", "program": "dft", "known_error": "We have no test on compounds of ytterbium, and in our tests on 54 other crystals with direct gaps over 1.2 eV, it missed the refractive index measured below the gap by 3% on average."}, "notes": ["Spin–orbit coupling, which is left out, splits a partly filled f shell, and may change the gap and this spectrum markedly.", "The onsets share the error of HSE06's gap. We have no test on such magnets, and in our tests on 44 magnetic insulators of 3d metals HSE06 missed the measured gap by 0.7 eV on average.", "The remaining notes are on the crystal's structure and ground state.", "r²SCAN binds trivalent Yb too weakly, by about 0.6 eV for each Yb atom beyond its usual error, and divalent YbCl₂ by 0.4, in our tests against measurement. It also puts Yb's filled 4f levels too high, which narrows the gap of a compound of divalent Yb or closes it.", "Beside the open 4f shell of trivalent Ce, Eu or Yb, the gap in r²SCAN+rVV10 usually opens at the 4f levels, and was 4 to 8 times too narrow in our tests on five oxides.", "r²SCAN+rVV10 can choose the wrong magnetic order, or give one to a crystal that really has none."], "caution": "Some of these results are doubtful; see the notes after them.", "values": {"refractive_index_at_long_wavelengths": 1.81, "electronic_permittivity": 3.26, "refractive_index_at_589_nm": 1.83, "refractive_index_at_589_nm_by_polarisation": {"across c": 1.83, "along c": 1.82}, "birefringence_at_long_wavelengths": 0.011, "birefringence_at_589_nm": 0.011, "abbe_number": 47, "onset_of_direct_absorption_at_1_per_μm_eV": 4.35, "onset_above_band_gap_eV": 0.01, "onset_of_direct_absorption_at_10_per_μm_eV": 4.7, "direct_absorption_at_589_nm_per_μm": 0, "efficiency_of_an_ideal_solar_cell_0.5_μm_thick_by_direct_absorption_percent": 0.0}, "structure": {"cell": {"a": 3.71, "c": 27.546}, "sites": [["Yb", "6c", 0, 0, 0.1157], ["O", "6c", 0, 0, 0.1968], ["Cl", "6c", 0, 0, 0.3872]], "relaxed_in": "r²SCAN+rVV10", "starting_structure": "a calculated one from the Materials Project"}, "ground_state": {"method": "r²SCAN+rVV10", "program": "dft", "energy_above_hull_meV_per_atom": 0, "magnetic_order": "ferromagnetic", "kind_of_order_is_decided_in_this_method": false}, "notes_on_the_results": {"notes": ["The shift to HSE06's gap, of 3.74 eV, is probably set by d or f levels. It would then be false for the other transitions, and this spectrum far from the real one.", "Every transition is moved up by 3.74 eV, which makes the least direct gap 4.35 eV, as in HSE06. That is also its band gap, to within 0.02 eV.", "The transition across r²SCAN+rVV10's least direct gap, at Γ, is weak: its Kane energy 2|p|²/m is 0.02 eV, as a mean over polarisations (0.00 across c and 0.07 along c). That is summed over the 2 transitions within about 0.03 eV of the lowest. No transition at that point up to 3.0 eV higher has a mean Kane energy of 1 eV.", "Some polarisation reaches 1 per μm at 4.35 eV, and at 4.44 eV all of them do, a spread of 0.09 eV. By axis, it is first reached at 4.44 eV across c and 4.35 eV along c.", "Up to 11 eV, the mean ε₂, smoothed, has peaks of 1.4 at 4.8 eV, 1.1 at 5.6 eV, 0.72 at 6.2 eV and 0.52 at 7.6 eV.", "The shift exceeds the gap that it corrects, so the strength of the absorption near the edge is uncertain. Where that absorption is strong, the index is uncertain too, even at long wavelengths. In a magnet one shift for all transitions is crude, and those within an ion's own shell, which colour many such crystals, are missing. Local fields would lower the index and the absorption most for light polarised perpendicular to its layers. In our tests on four layered semiconductors, that index less the one within the layers was 0.2 to 0.6 too high, so a large birefringence may be half the real one, and a small one many times too small or of the wrong sign. r²SCAN+rVV10 misplaces the f levels of Yb, so the transitions from or to them are unreliable.", "The remaining notes are on the crystal's structure and ground state.", "Only estimates put some other structures of this formula higher, so one may still be lower. They rest partly on a stored DFT result in the DFT code's r²SCAN, shifted by a fit to the scale of the DFT code's r²SCAN+rVV10, and partly on a structure that a learned potential relaxed, and DFT didn't.", "The magnetic order is undecided, since the lowest states are too close to rank with confidence.", "The gap depends on the order: in r²SCAN+rVV10 and on the same k-points, another state, with opposed spins and no net moment, has a gap that is 0.08 eV wider."]}, "run_times": {"this_property": ["HSE06 single point with band energies (6 atoms, 100 k-points, bands at 4 k-points, spin-polarised): 72 s on 16 vCPUs (AMD EPYC).", "r²SCAN+rVV10 single point with independent-particle optics, 2 runs (6 atoms, 400 k-points, spin-polarised): 37 s (1 k-point for the optics, 19 empty bands) and 4.8 min (33 empty bands) on 4 vCPUs (AMD EPYC).", "Together these used 41 vCPU-minutes."]}}